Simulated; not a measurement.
{"formula": "Ti5NbNi4", "space_group": "P4/mmm", "property": "magnetic moments under pressure", "method": {"name": "r²SCAN, from cells of slightly less and more volume with the shape and atoms relaxed, at 0 K", "program": "dft", "known_error": "In our tests of r²SCAN on three strongly magnetic metals, the net moment's fall with pressure was within 12% of the measured one in two of them, but three times too small in YFe₂, and in 29 crystals whose d ln m/d ln V was 1 or more, another meta-GGA found no magnetic order in half, and typically differed by a factor of two in the rest."}, "notes": ["The remaining notes are on the crystal's structure and ground state.", "r²SCAN can give a metal moments that are too large, or that the real one lacks, and can choose the wrong order."], "caution": "The crystal's structure or ground state is in some doubt; see the notes after the results.", "values": {"log_moment_slope_with_log_volume": 2.39, "hydrostatic_bulk_modulus_GPa": 158}, "structure": {"cell": {"a": 2.928, "c": 16.651}, "sites": [["Ti", "1a", 0, 0, 0], ["Ti", "2g", 0, 0, 0.1886], ["Ti", "2g", 0, 0, 0.3773], ["Nb", "1d", 0.5, 0.5, 0.5], ["Ni", "2h", 0.5, 0.5, 0.085], ["Ni", "2h", 0.5, 0.5, 0.2917]], "relaxed_in": "r²SCAN", "starting_structure": "a calculated one from the Alexandria database"}, "ground_state": {"method": "r²SCAN", "program": "dft", "energy_above_hull_meV_per_atom": 63, "magnetic_order": "antiferromagnetic", "kind_of_order_is_decided_in_this_method": false}, "notes_on_the_results": {"notes": ["With 2% less and more volume (steps of 0.02 in ln V), and the shape and atoms relaxed, in the same magnetic order, the pressure changes by +3.30 and −3.04 GPa, which is a bulk modulus of 158 GPa. Each 1% of volume changes a by 0.33% and c by 0.35%.", "The integral of the spin density's size, which is 0.17 μB per atom, changes by −4.92% when squeezed and by +4.65% when stretched, so d ln m/d ln V is 2.39.", "The remaining notes are on the crystal's structure and ground state.", "The magnetic order is undecided, since the lowest states are too close to rank with confidence."]}, "run_times": {"this_property": ["r²SCAN relaxation in a fixed cell, 5 runs (10 atoms, 576 k-points, spin-polarised): from 43 s (2 steps) to 2.0 min (4 steps) on 16 vCPUs (Intel Xeon), summing to 6.4 min."]}}